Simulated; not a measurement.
{"formula": "Mn3FeN", "space_group": "Pm-3m", "property": "electric field gradients and quadrupole couplings", "method": {"name": "r²SCAN", "program": "dft", "known_error": "In our tests on 74 crystals, none a known magnet or with a U, 83 quadrupole couplings lay typically 10% from the measured ones, but small ones can be far off, and in four salts with nearly degenerate d orbitals Fe's Mössbauer splittings were mostly 1.6 to 3 times too large."}, "notes": ["The gradients are for atoms at rest. Vzz is the tensor's principal value of largest size. A coupling is the size of eQVzz/h, for the isotope's tabulated quadrupole moment Q (Stone, IAEA, INDC(NDS)-0833, 2021).", "The remaining notes are on the crystal's structure and ground state.", "A non-collinear magnetic order, of which none was calculated, may be lower.", "r²SCAN can give a metal moments that are too large, or that the real one lacks, and can choose the wrong order.", "r²SCAN's large moments on Mn made several metals' volumes over 5% too large in our tests.", "r²SCAN puts the magnetic metals Cr, Fe and Co too low in energy beside many of their compounds, so this crystal's energy above the hull may be too high."], "caution": "Some of these results are doubtful; see the notes after them.", "structure": {"cell": {"a": 3.914}, "sites": [["Mn", "3c", 0, 0.5, 0.5], ["Fe", "1a", 0, 0, 0], ["N", "1b", 0.5, 0.5, 0.5]], "relaxed_in": "r²SCAN", "starting_structure": "a calculated one from the Alexandria database"}, "values": {"sites": {"Mn": {"Vzz_1e21_V_per_m2": -4.96, "asymmetry": 0.0, "Vzz_axis": "along ⟨100⟩ (towards a neighbouring N)", "isotope": "55Mn", "quadrupole_coupling_size_MHz": 39.6, "highest_NQR_line_MHz": 11.9}, "Fe": {"Vzz_1e21_V_per_m2": 3.66, "asymmetry": 0.0}, "N": {"Vzz_1e21_V_per_m2": 0.23, "asymmetry": 0.0, "isotope": "14N", "quadrupole_coupling_size_MHz": 0.112, "highest_NQR_line_MHz": 0.084}}}, "ground_state": {"method": "r²SCAN", "program": "dft", "energy_above_hull_meV_per_atom": 50, "magnetic_order": "antiferromagnetic"}, "notes_on_the_results": {"notes": ["Among the atoms of Mn, Vzz lies along 3 different directions.", "By Löwdin's projections, Mn's d orbitals hold 5.67 electrons, and dxy + dx²−y² − (dxz + dyz)/2 − dz² is +0.17, with z along the axis of Vzz. These counts move charge from anions to cations, so they compare only between sites with like neighbours, and to about 0.03 electron. A positive imbalance makes Vzz more positive, but uneven p orbitals, which aren't counted, often outweigh it.", "At Fe and N, a coarser mesh of k-points may change the gradient by up to a quarter, or by 0.04 × 10²¹ V/m² where it is small.", "The gradients are those of the magnetic state, whose order, uneven filling of the orbitals or slight distortion can give a site a gradient or an asymmetry that the structure's symmetry forbids. Where it makes a site's atoms differ, the largest is given. Vzz runs from −4.96 to −4.78 at Mn. An NQR line leaves out the hyperfine field of that order, which would split it.", "The remaining notes are on the crystal's structure and ground state.", "In its magnetic order, a distortion strains the crystal by up to 0.7% and shifts atoms by up to 0.03 Å, which is averaged out in the structure that is given."]}, "run_times": {"this_property": ["r²SCAN single point with electric field gradients, 2 runs (10 atoms, spin-polarised): 54 s (3,150 k-points) and 66 s (1,536 k-points) on 16 vCPUs (Intel Xeon).", "r²SCAN single point (10 atoms, 810 k-points, spin-polarised): 33 s on 16 vCPUs (Intel Xeon).", "Together these used 41 vCPU-minutes."]}}